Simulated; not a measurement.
{"formula": "Rb2Te", "space_group": "Fm-3m", "property": "quasiparticle band gap", "method": {"name": "G₀W₀ from r²SCAN, without phonons or spin–orbit coupling, but for the values that name the coupling", "program": "dft", "known_error": "In our tests on 16 semiconductors with heavy atoms, none an oxide, G₀W₀ from r²SCAN missed the measured band gap by 0.2 eV on average without spin–orbit coupling, and by 0.13 with it."}, "notes": ["For the gap with spin–orbit coupling, each band edge is moved as the coupling moves it in r²SCAN.", "Excitons absorb light below this gap: by some tens of meV in a covalent semiconductor, by up to several tenths of an eV in an oxide, and by 1 to 4 eV where molecular ions or separate groups, such as NO₂⁻ or VO₄³⁻, hold them.", "The DFT code gives the quasiparticle levels, and our own scripts extrapolate them in plane waves and k-points and interpolate them onto a denser mesh of k-points.", "The remaining notes are on the crystal's structure and ground state.", "A real form can lie above another if it is made at high pressure or temperature. DFT can also misrank two forms, as r²SCAN puts rutile above anatase, and hcp Co above bcc."], "caution": "The crystal's structure or ground state is in some doubt; see the notes after the results.", "structure": {"cell": {"a": 8.476}, "sites": [["Rb", "8c", 0.25, 0.25, 0.25], ["Te", "4a", 0, 0, 0]], "relaxed_in": "r²SCAN+rVV10", "starting_structure": "a calculated one from the Materials Project"}, "values": {"band_gap_eV": 3.72, "gap_type": "indirect", "valence_top_at": "X", "conduction_bottom_at": "Γ", "least_direct_gap_eV": 3.9, "least_direct_gap_at": "Γ", "numerical_error_eV": 0.06, "quasiparticle_weight_at_valence_top": 0.77, "quasiparticle_weight_at_conduction_bottom": 0.83, "gap_between_the_same_states_in_r²SCAN_eV": 2.34, "gap_between_the_same_states_with_bare_exchange_eV": 7.5, "band_gap_with_spin_orbit_eV": 3.53, "least_direct_gap_with_spin_orbit_eV": 3.71}, "measured": ["Measured on Rb2Te (phase not stated): band gap 3.3 eV."], "ground_state": {"method": "r²SCAN+rVV10", "program": "dft", "energy_above_hull_meV_per_atom": 8, "band_gap_eV": 2.22, "band_gap_with_spin_orbit_eV": 2.03, "magnetic_order": "none"}, "notes_on_the_results": {"notes": ["G₀W₀ starts from r²SCAN without rVV10, whose gap on this structure is 2.34 eV.", "On 64 k-points, with the screening and the empty bands cut off at 100 eV, G₀W₀'s gap is an unconverged 3.53 eV. Extrapolating the mesh, from 16 and 64 points, changes that by +0.01 eV. Extrapolating the basis, by runs with harder PAW files and cutoffs of up to 260 eV on a coarser mesh, and by a remainder that is fitted to higher cutoffs in small cells, changes it by +0.18 eV. The numerical error is about ±0.06 eV, mostly from the basis.", "The remaining notes are on the crystal's structure and ground state.", "The crystal lies 8 meV per atom above another structure of this formula, one from the Materials Project in space group Pnma."]}, "run_times": {"this_property": ["G₀W₀@r²SCAN quasiparticle energies with their ground state, 6 runs (3 atoms): from 5 s (4 k-points, 363 bands, 100 eV screening cutoff) to 27 s (4 k-points, 1,466 bands, 260 eV screening cutoff) on 4 vCPUs (Intel Xeon), summing to 69 s.", "r²SCAN+rVV10 single point with band energies (3 atoms, 4×4×4 k-mesh, bands at 4 k-points): 6 s on 4 vCPUs (Intel Xeon).", "r²SCAN single point, 2 runs (3 atoms): 6 s (4×4×4 k-mesh) and 7 s (7×7×7 k-mesh) on 4 vCPUs (AMD EPYC).", "r²SCAN single point with band energies, 2 runs (3 atoms, 4×4×4 k-mesh): 6 s (bands at 12 k-points) and 7 s (bands at 33 k-points) on 4 vCPUs (AMD EPYC).", "r²SCAN+SOC single point with band energies (3 atoms, 4×4×4 k-mesh, with a search for the band edges over many further k-points): 4 s on 16 vCPUs (Intel Xeon).", "Together these used 7.8 vCPU-minutes."]}}